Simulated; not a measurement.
{"formula": "La4YP5", "space_group": "I4/m", "property": "band gap", "method": {"name": "HSE06, without phonons or spin–orbit coupling", "program": "dft", "known_error": "In our tests HSE06 closed several narrow gaps, of up to 0.3 eV, and an optical one of 0.75 eV. A zero can also be false where the real crystal has a lower symmetry."}, "caution": "The crystal's structure or ground state is in some doubt; see the notes after the results.", "structure": {"cell": {"a": 9.446, "c": 5.986}, "sites": [["La", "8h", 0.201, 0.4014, 0], ["Y", "2a", 0, 0, 0], ["P", "2b", 0, 0, 0.5], ["P", "8h", 0.0972, 0.7076, 0]], "relaxed_in": "r²SCAN+rVV10", "starting_structure": "a calculated one from the Alexandria database"}, "values": {"band_gap_eV": 0.0}, "ground_state": {"method": "r²SCAN+rVV10", "program": "dft", "energy_above_hull_meV_per_atom": 20, "band_gap_eV": 0.0, "magnetic_order": "none"}, "notes_on_the_results": {"notes": ["The bands touch, cross or nearly do, so any gap is under 0.05 eV.", "The band edges aren't followed once the gap has closed, so how far the bands overlap or have crossed is unknown.", "The remaining notes are on the crystal's structure and ground state.", "The ground state's bands, in r²SCAN+rVV10, touch or overlap only slightly, and that functional can close a real gap."]}, "run_times": {"this_property": ["HSE06 single point with band energies (10 atoms, 81 k-points, bands at 6 k-points): 2.3 min on 16 vCPUs (AMD EPYC)."]}}